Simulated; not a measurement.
{"formula": "CeCoSiH", "space_group": "P4/nmm", "property": "band gap", "method": {"name": "HSE06, without phonons or spin–orbit coupling", "program": "dft", "known_error": "In our tests HSE06 closed several narrow gaps, of up to 0.3 eV, and an optical one of 0.75 eV. A zero can also be false where the real crystal has a lower symmetry."}, "notes": ["The run keeps the crystal's symmetry, so it could miss a gap that needs orbitals or charges to order.", "The remaining notes are on the crystal's structure and ground state.", "r²SCAN leaves the 4f electron of trivalent Ce at the Fermi level, which can make an insulator a metal. A partly filled 4f shell has several states in r²SCAN, and a calculation can end in one that is up to 0.1 eV per atom above the lowest.", "r²SCAN can give a metal moments that are too large, or that the real one lacks, and can choose the wrong order."], "caution": "Some of these results are doubtful; see the notes after them.", "structure": {"origin_choice": 2, "cell": {"a": 3.886, "c": 7.756}, "sites": [["Ce", "2c", 0.25, 0.25, 0.3229], ["Co", "2a", 0.75, 0.25, 0], ["Si", "2c", 0.25, 0.25, 0.8501], ["H", "2b", 0.75, 0.25, 0.5]], "relaxed_in": "r²SCAN", "starting_structure": "a calculated one, made by putting other elements into a structure from the Materials Project or the Crystallography Open Database and relaxing it with the learned potential PET-OMat"}, "values": {"band_gap_eV": 0.0, "sizes_of_the_largest_moments_within_atomic_spheres_μB": {"Co": 1.32, "Ce": 0.92}}, "ground_state": {"method": "r²SCAN", "program": "dft", "energy_above_hull_meV_per_atom": 0, "band_gap_eV": 0.0, "magnetic_order": "antiferromagnetic"}, "notes_on_the_results": {"notes": ["The moments change markedly in HSE06: one on Ce is 0.92 μB and has turned over, against 0.70 μB in r²SCAN.", "HSE06's run for the gap ends with other moments than the ground state's: the moment on one Co goes from 0.10 to 1.32 μB.", "The remaining notes are on the crystal's structure and ground state.", "In its magnetic order, a distortion shifts atoms by up to 0.01 Å, which is averaged out in the structure that is given."]}, "run_times": {"this_property": ["HSE06 single point with band energies, 2 runs (16 atoms, 72 k-points, bands at 12 k-points, spin-polarised): 84 min to 1.8 h each on 16 vCPUs (Intel Xeon).", "PBEsol+U single point, 4 runs (16 atoms, 12 k-points, spin-polarised): 69 s to 7.1 min each on 4 vCPUs (Intel Xeon), summing to 12 min.", "PBEsol+U search for the lowest filling of the orbitals (16 atoms, 12 k-points, spin-polarised, light settings): 16 min on 4 vCPUs (Intel Xeon).", "Together these used 53 vCPU-hours."]}}